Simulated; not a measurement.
{"formula": "V4Mo2C3As3", "space_group": "C2/c", "property": "plasma frequency and Fermi velocity", "method": {"name": "r²SCAN", "program": "The DFT code and BoltzTraP2 26.3.1", "known_error": "In our tests on 28 metals, its plasma frequencies missed the measured ones by 13% in the median and were mostly too high, most of all in the magnets Fe and FeSn, at 1.7 and 2.6 times the measured."}, "notes": ["BoltzTraP2 interpolated the bands from 4184 irreducible k-points. The sums over the Fermi surface are at 300 K, without spin–orbit coupling. The plasma frequency is Drude's, unscreened. All electrons are taken to have one mean free path λ, which isn't calculated. Correlations that make electrons heavier are left out."], "structure": {"cell": {"a": 9.438, "b": 5.452, "c": 11.907, "beta": 105.29}, "sites": [["V", "8f", 0.1131, 0.0866, 0.0902], ["V", "8f", 0.2215, 0.0815, 0.4098], ["Mo", "8f", 0.0508, 0.4182, 0.9077], ["C", "4c", 0.25, 0.25, 0], ["C", "8f", 0.0872, 0.2389, 0.5], ["As", "4e", 0, 0.9281, 0.25], ["As", "8f", 0.1727, 0.4108, 0.2505]], "relaxed_in": "r²SCAN", "starting_structure": "a calculated one from the Open Quantum Materials Database"}, "values": {"plasma_frequency_eV": 3.71, "rms_fermi_velocity_1e5_m_per_s": 3.46, "resistivity_times_mean_free_path_1e-16_ohm_m2": 13.0, "lowest_plasma_frequency_eV": 3.48, "highest_plasma_frequency_eV": 3.82, "resistivity_times_mean_free_path_along_best_axis_1e-16_ohm_m2": 11.6, "resistivity_times_mean_free_path_along_worst_axis_1e-16_ohm_m2": 16.7}, "ground_state": {"method": "r²SCAN", "program": "dft", "energy_above_hull_meV_per_atom": 73, "magnetic_order": "none"}, "notes_on_the_results": {"notes": ["The plasma frequency is 3.82 eV along b, 3.80 along a and 3.48 normal to the ab plane, with a root mean square of 3.71. On their own k-mesh, these sums have 0.54 states per eV and atom at the Fermi level.", "The resistivity times λ is 11.6 × 10⁻¹⁶ Ω m² along b, 11.8 at 2° from a and 16.7 at 2° from the normal to the ab plane, with a harmonic mean of 13.0."]}, "run_times": {"this_property": ["r²SCAN single point with band energies, 14 runs (24 atoms, 147 k-points): from 24 s (bands at 85 k-points) to 2.4 min (bands at 837 k-points) on 16 vCPUs, summing to 19 min.", "BoltzTraP2, band interpolation and Boltzmann transport, 4 runs (24 atoms, 12 bands): from 3 s (85 irreducible k-points) to 12 s (1,514 irreducible k-points) on 4 vCPUs (AMD EPYC), summing to 25 s.", "BoltzTraP2, band interpolation and Boltzmann transport (24 atoms, 12 bands, 4,184 irreducible k-points): 48 s on 32 vCPUs (Intel Xeon).", "Together these used 5.5 vCPU-hours."]}}